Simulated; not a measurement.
{"formula": "K2PaF6", "space_group": "P4_2/mnm", "property": "magnetic ground state among collinear orders", "method": {"name": "r²SCAN", "program": "dft", "known_error": "On compounds of Ce, Yb and the actinides in our tests, it told rightly whether a magnet has a net moment or is an antiferromagnet in 29 of 41, and gave moments to 30 of 43 that have no magnetic order. Its competing phases and elements may have used any of our builds. Put on one zero, their energies agreed within 0.13 meV per atom in nine of ten, but about one magnetic run in fifty ended in another state."}, "notes": ["The moments are spins alone, and a site's is that within a sphere whose radius is about 0.4 of its atom's shortest bond.", "The values with spin–orbit coupling rest on a further run, with no atom moved and the spins started along c. All the others leave it out.", "Few compounds of Pa have been made, so a missing competing phase is likelier than usual.", "A partly filled 5f shell has several states in r²SCAN, and a calculation can end in one that is up to 0.1 eV per atom above the lowest, with another gap and another ranking of the magnetic orders.", "The moments on protactinium are the spins alone, without the orbital moment, which opposes the spin and is usually as large or larger. The real moments on protactinium, and their order, may be quite different, or they may vanish.", "This is the lowest state found from six collinear starts.", "r²SCAN puts the filled 5f levels of protactinium too high and the empty ones too low, so the real gap may be much wider than r²SCAN's, as it was by 1.5 to 2 eV in our tests of three dioxides.", "With spin–orbit coupling a gap in r²SCAN is usually too narrow, so it needn't be nearer the real one than the gap without."], "caution": "Some of these results are doubtful; see the notes after them.", "structure": {"cell": {"a": 5.698, "c": 11.775}, "sites": [["K", "4e", 0, 0, 0.3352], ["Pa", "2a", 0, 0, 0], ["F", "4f", 0.2738, 0.2738, 0], ["F", "8j", 0.3197, 0.3197, 0.3595]], "relaxed_in": "r²SCAN", "starting_structure": "a calculated one from the Open Quantum Materials Database"}, "values": {"magnetic_order": "ferromagnetic", "kind_of_order_is_decided_in_this_method": false, "net_moment_μB_per_formula_unit": 1.0, "magnetisation_T": 0.061, "site_moments_μB": {"Pa": 0.79}, "with_spin_orbit": {"sizes_of_spin_moments_μB": {"Pa": 0.74}, "net_spin_moment_μB_per_formula_unit": 0.95}, "without_it_on_the_same_k_points": {"sizes_of_spin_moments_μB": {"Pa": 0.79}, "net_spin_moment_μB_per_formula_unit": 1.0}}, "ground_state": {"method": "r²SCAN", "program": "dft", "energy_above_hull_meV_per_atom": 59}, "notes_on_the_results": {"notes": ["The lowest orders that were compared lie within 1 meV per magnetic atom of each other, so in this method the crystal would order only below about 10 K, if at all, unless other pairs of spins couple more strongly.", "The crystal lies 59 meV per atom above another structure of this formula, one built by analogy with a form of K₂UF₆, in space group Immm.", "The magnetic order is undecided, since the lowest states are too close to rank with confidence. One of them has opposed spins and no net moment, and the values are for another."]}}